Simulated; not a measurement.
{"formula": "La2W2O9", "space_group": "P-1", "property": "point defect", "of": {"defect": "interstitial O"}, "method": {"name": "r²SCAN supercell at one k-point, searched from several starting structures in PBEsol, relaxed in VASP, given its energies by single points in our DFT code, corrected for its size, and set against HSE06's band edges", "program": "VASP 6.6.1 for the supercells' structures, with our DFT code for their energies, our DFT code for the band edges and the permittivity, our DFT code for the search for higher spins, and pydefect 0.10.1 for the correction", "known_error": "This sort of defect wasn't checked systematically, but donors' levels deeper than 0.1 eV were 0.4 eV from measured ones on average, and anion vacancies' 0.6 eV; formation energies were 0.5 eV off for Schottky and Frenkel pairs, nearly all in halides, and a like calculation of neutral oxygen vacancies was 0.8 eV off. All those tests but the oxygen vacancies' had VASP's energies for the supercells, and not our DFT code's. For those energies the cells weren't relaxed again in our DFT code, which would usually change the energies only slightly. A capture's relaxation and emission peak are more sensitive to that."}, "notes": ["Charges from +4 to −2 were calculated, in a supercell of 78 atoms whose images lie 9.7 Å apart. There, at one mean-value k-point, away from Γ, VASP relaxed 24 defect structures with PBEsol, and then, with r²SCAN, the best at each charge that the defect held. A relaxation stops, often at its first step in the second functional, once it is predicted to gain under 4 meV more in the first or 8 meV in the second, and that gain is counted. One that runs out of steps may have up to 50 meV left. The size correction (after Kumagai and Oba) uses a static permittivity of 15 to 39 by axis.", "The remaining notes are on the crystal's structure and ground state.", "In a wide-gap oxide of Ti, V, Nb, Ta, Mo or W, the gap in r²SCAN is typically 0 to 15% below the measured edge of absorption, by our tests."], "caution": "Some of these results are doubtful; see the notes after them.", "values": {"host_band_gap_eV": 4.49, "stable_charges": null, "transition_levels": [{"charges": "+4/+3", "above_valence_band_eV": null, "below_conduction_band_eV": null}, {"charges": "+3/+2", "above_valence_band_eV": null, "below_conduction_band_eV": null}, {"charges": "+2/+1", "above_valence_band_eV": 1.16, "below_conduction_band_eV": 3.33}, {"charges": "+1/0", "above_valence_band_eV": 1.44, "below_conduction_band_eV": 3.05}, {"charges": "0/-2", "above_valence_band_eV": 2.29, "below_conduction_band_eV": 2.2}], "formation_energy_with_fermi_level_at_valence_band_top_eV": {"+4": -2.16, "+3": -1.32, "+2": -0.44, "+1": 0.72, "0": 2.16, "-1": 4.91, "-2": 6.73}, "formation_energy_with_fermi_level_in_mid_gap_eV": 2.16, "growth_for_these_energies": {"favours_the_defect": "most", "chemical_potentials_from_elements_at_0_K_eV": {"O": -1.1}, "in_equilibrium_with": ["O₂ gas at 1000 K and 1 bar"]}, "opposite_growth": {"chemical_potentials_from_elements_at_0_K_eV": {"O": -3.32}, "in_equilibrium_with": ["elemental W", "solid La₂WO₆ from the Materials Project"], "adds_to_formation_energy_eV": 2.22}, "unpaired_electrons": {"+4": 2, "+3": 1, "+2": 0, "+1": 1, "0": 0, "-2": 0}, "capture_of_a_carrier": {"charge_before": -1, "captures": "electron", "zero_phonon_line_eV": 2.67, "relaxation_energy_eV": 1.53, "mean_phonon_energy_meV": 51, "huang_rhys_factor": 30.0, "classical_barrier_to_nonradiative_capture_eV": 0.21, "emission_peak_if_radiative_eV": 1.14, "emission_width_at_300_K_eV": 0.76}}, "structure": {"cell": {"a": 7.048, "b": 7.292, "c": 7.304, "alpha": 70.42, "beta": 83.41, "gamma": 84.98}, "sites": [["La", "2i", 0.124, 0.4123, 0.2708], ["La", "2i", 0.3427, 0.8486, 0.742], ["W", "2i", 0.2219, 0.9385, 0.2711], ["W", "2i", 0.3435, 0.3543, 0.7971], ["O", "2i", 0.0091, 0.0955, 0.2288], ["O", "2i", 0.1581, 0.7459, 0.4909], ["O", "2i", 0.1545, 0.354, 0.65], ["O", "2i", 0.1818, 0.5282, 0.9038], ["O", "2i", 0.2275, 0.8181, 0.0887], ["O", "2i", 0.3127, 0.0899, 0.4166], ["O", "2i", 0.3564, 0.1973, 0.0544], ["O", "2i", 0.4786, 0.4649, 0.292], ["O", "2i", 0.4873, 0.1542, 0.7233]], "relaxed_in": "r²SCAN", "starting_structure": "a measured one from the Crystallography Open Database"}, "ground_state": {"method": "r²SCAN", "program": "our DFT code", "energy_above_hull_meV_per_atom": 0, "magnetic_order": "none"}, "notes_on_the_results": {"notes": ["Aligned by the mean electrostatic potential, HSE06's valence-band top lies 0.69 eV below r²SCAN's, and its conduction-band bottom 0.41 eV above r²SCAN's, whose gap is 3.39 eV with the supercell's settings. These values leave out spin–orbit coupling, which narrows the ground state's gap by 0.02 eV. Unless it is said below, a deep level stays put while those edges move, so its depth changes by that edge's shift.", "The formation energies and levels are from single points in our DFT code with r²SCAN, at the same k-point, on the structures that VASP relaxed: the perfect cell's and the defect's at charges of +4, +3, +2, +1, 0, −1 and −2. The elements' energies are our DFT code's too, as the chemical potentials are. The structures, the spins, the orbitals that decide which states count and the relaxation that follows a capture are VASP's. So are r²SCAN's own gap and band edges above, and the energy by which the perfect crystal traps a carrier, which therefore compares only roughly with the energies here.", "The level (0/−2) takes more than one electron at once (negative U), and there the charge −1 lies 0.46 eV higher.", "At a charge of −2, it has 2 W at 1.95 to 2.14 Å, 1 O at 2.31 Å and 1 La at 2.38 Å. At a charge of 0, it has 1 O at 1.46 Å, and one O atom has moved 0.8 Å away from it. At a charge of +1, with one unpaired electron and 89% of the atoms' spin on two O, it has 1 O at 1.32 Å, and one O atom has moved 0.8 Å away from it. At a charge of +2, it has 2 O at 1.44 to 1.48 Å. At a charge of +3, with one unpaired electron and 72% of the atoms' spin on two O, it has 2 O at 1.35 to 1.41 Å.", "From its element at 0 K, whatever else that would form, it costs 1.10 eV less.", "Where a closed shell's last filled and first empty orbitals lay close in energy and were at least partly localised, our DFT code relaxed it in r²SCAN both without spin and as a triplet. For the charge of +4, where they lay 0.27 eV apart, the triplet was then relaxed in VASP too, and there it lies 1.62 eV lower than the closed shell, and so takes its place. No state with opposed spins and no net moment was sought.", "At a charge of −1 the defect can capture an electron from the conduction-band bottom, which frees 2.67 eV. The atoms then move, and give 1.53 eV to phonons, so the emission peaks at 1.14 eV. Of that relaxation, 0.32 eV is the correction for the cell's size, mostly for the ions' polarisation beyond it. The motion and its forces are only those within the cell. By the forces that set off that motion, the phonons' mean energy is 51 meV, and so the Huang–Rhys factor is 30. That makes the band 0.66 eV wide at half its height in the cold, and 0.76 eV at 300 K. The two states' parabolas cross 0.21 eV up, which is the classical barrier to capture without light. Any error in HSE06's gap passes into these energies. This capture is at the level (−1/−2), 1.82 eV above the valence-band top and 2.67 eV below the conduction-band bottom. That isn't among the levels above, since the state at a charge of −1 misses being stable by 0.46 eV where it comes nearest. In that state, with one unpaired electron and 83% of the atoms' spin on two O, it has 2 W at 1.99 to 2.04 Å, 2 O at 2.32 to 2.40 Å and 1 La at 2.40 Å, and one O atom has moved 0.8 Å away from it. Stiff modes rule the phonons' mean energy, so the Huang–Rhys factor is a lower bound. The electron is taken from its band's edge, though by this method it first traps itself in this crystal, by 0.61 eV, which would lower the zero-phonon line by as much. In our tests in GaN, this method's emission peaks were 0.15 to 0.9 eV too low.", "This method gives each carrier all of its band edge's move from r²SCAN to HSE06, or none of it, though a carrier may really take a part. Carriers that several atoms near the defect share are given none, which may leave the calculated state too low at a charge of +4, +3 and +1. That leaves the list of stable charges and the levels (+4/+3) and (+3/+2) unsettled.", "These numbers aren't settled, and are only for information. The charges that came out stable are +4, +3, +2, +1, 0 and −2. Counted from the valence-band top, the runs put the level (+4/+3) at 0.84 eV and the level (+3/+2) at 0.88 eV.", "O₂ is taken as no richer than at 1000 K and 1 bar, and all else is at 0 K. With the Fermi level less than 0.54 eV above the valence-band top, or less than 1.12 eV below the conduction-band bottom, its energy is below zero, so it would form until it had pushed the Fermi level back.", "By this method, the last hole at a charge of +4 and +3 is bound hardly more deeply, if at all, than one that traps itself in the perfect crystal, which gains 0.83 eV with its self-interaction avoided. So it may belong or pass to the host, and those charges may not be stable. The charge +3 is stable by only 0.02 eV, which is within this method's error, so it may not be stable at all. Its structure at a charge of +4 isn't described here, and may differ by bonds that are broken or made. Each charge's spin was chosen in PBEsol, unless a triplet was run as above, and at a k-point that splits degenerate levels, so a higher one may be the true one. Only its likeliest places were calculated, so a lower one may have been missed. Only the nearest neighbours are listed, so longer bonds may be left out. In such a compound of W, HSE06's gap may be too wide as well as too narrow, and the levels' depths err with it. The edges' error also passes into the formation energies of charged states, and of those with a shallow or localised carrier.", "Another form of this crystal is 4 meV per atom lower, so this one may be unstable to a distortion that this supercell can't hold."]}, "run_times": {"this_property": ["Our DFT code, r²SCAN single point, 9 runs: from 26 s (26 atoms, 36 k-points) to 64 s (79 atoms, 1 k-point, spin-polarised, charged cell) on 4 vCPUs (Intel Xeon), summing to 6.7 min.", "Our DFT code, HSE06 single point with band energies (26 atoms, 3×3×3 k-mesh, bands at 1 k-point): 2.2 min on 16 vCPUs (AMD EPYC).", "Our DFT code, r²SCAN single point with band energies (26 atoms, 60 k-points, bands at 4 k-points): 65 s on 4 vCPUs (Intel Xeon Platinum 8259CL).", "Our DFT code, r²SCAN DFPT Γ-point phonons, permittivity and Born charges with their ground state (26 atoms, 36 k-points, further k-points of its own for the field's response): 6 s on one H100 GPU.", "pydefect, finite-size charge corrections, 30 runs: 2 to 4 s each on 4 vCPUs, summing to 85 s.", "Our DFT code, r²SCAN relaxation of a supercell's atoms, to compare its spins, 2 runs (79 atoms, 1 k-point): 3.9 min (4 steps) and 59 min (spin-polarised, 32 steps) on 4 vCPUs (Intel Xeon).", "Its runs, timed or not, include those on the perfect crystal, and any on an element, but not those behind its hull of competing phases."]}}